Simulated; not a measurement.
{"formula": "YPdSn", "space_group": "Pnma", "property": "vacancy", "of": {"defect": "Pd vacancy", "charge": 0}, "method": {"name": "r²SCAN supercell, relaxed in a fixed cell", "program": "dft", "known_error": "In 25 pure metals the vacancy's energy was 0.3 eV from the measured one on average and up to 1.1 eV off; no alloy or metallic compound was checked, and of magnetic compounds only two oxides, whose O vacancies were 0.3 and 0.9 eV too high."}, "notes": ["It is in a supercell of 48 atoms that repeats every 10.7 Å.", "In the compound the chemical potential of Pd is at most its element's, and wherever it is lower, the vacancy costs less by as much.", "The values leave out spin–orbit coupling."], "structure": {"cell": {"a": 7.228, "b": 4.617, "c": 7.933}, "sites": [["Y", "4c", 0.0087, 0.25, 0.2071], ["Pd", "4c", 0.2985, 0.25, 0.9167], ["Sn", "4c", 0.1959, 0.25, 0.5883]], "relaxed_in": "r²SCAN", "starting_structure": "a calculated one from the Materials Project"}, "values": {"formation_energy_with_its_atom_put_in_its_element_eV": 2.04, "the_same_with_no_atom_moved_eV": 2.18, "element_as": "fcc Pd (space group Fm-3m, ferromagnetic in r²SCAN, unlike the real metal; the moments lower that metal by about 10 meV per Pd atom)", "change_of_net_moment_muB": 0.0}, "ground_state": {"method": "r²SCAN", "program": "dft", "energy_above_hull_meV_per_atom": 0, "magnetic_order": "none"}, "notes_on_the_results": {"notes": ["Relaxing moves the nearest atoms: 4 Sn by between 0.13 Å inwards and 0.14 Å outwards; 3 Y by 0.01 Å outwards on average.", "A learned potential (PET-OMat) gave DFT its first guess, and found no other low minimum by pushing the atoms around this vacancy."]}, "run_times": {"this_property": ["The learned potential PET-OMat, relaxations of a supercell with a vacancy (47 atoms, 1 defect position): 37 s on 16 vCPUs (AMD EPYC).", "r²SCAN relaxation in a fixed cell, 2 runs (16 k-points): 24 s (48 atoms, 4 steps) and 25 s (47 atoms, 5 steps) on 16 vCPUs (AMD EPYC).", "r²SCAN single point, 5 runs: from 14 s (12 atoms, 512 k-points) to 2.3 min (47 atoms, 128 k-points) on 16 vCPUs, summing to 5.0 min.", "r²SCAN single point (12 atoms, 64 k-points): 18 s on 4 vCPUs (Intel Xeon).", "Together these used 1.7 vCPU-hours.", "Its runs, timed or not, include those on the perfect crystal, but not any shared ones behind its element's energy."]}}